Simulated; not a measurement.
{"formula": "CmTiO4", "space_group": "P2/c", "property": "magnetic ground state among collinear orders", "method": {"name": "r²SCAN", "program": "dft", "known_error": "On compounds of Ce, Yb and the actinides in our tests, it told rightly whether a magnet has a net moment or is an antiferromagnet in 29 of 41, and gave moments to 30 of 43 that have no magnetic order."}, "notes": ["The moments are spins alone, and a site's is that within a sphere whose radius is about 0.4 of its atom's shortest bond.", "A label such as O1 counts that element's sites, in the structure's order.", "The values with spin–orbit coupling rest on a further run, with no atom moved and the spins started along c. All the others leave it out.", "The polarisation is averaged over about 0.1 eV.", "Nearly all the compounds of Cm from which the hull is built are copies of like elements' compounds, so a missing competing phase is likelier than usual.", "A partly filled 5f shell has several states in r²SCAN, and a calculation can end in one that is up to 0.1 eV per atom above the lowest, with another gap and another ranking of the magnetic orders.", "The moments on curium are the spins alone, without the orbital moment, which opposes the spin and is usually as large or larger. The real moments on curium, and their order, may be quite different, or they may vanish.", "The fillings of the 5f orbitals in these states weren't compared, so some of the difference between them may not be a coupling of the spins.", "Without a U, r²SCAN can turn an insulating oxide or halide with moments into a metal.", "r²SCAN can choose the wrong magnetic order in a metal."], "caution": "Some of these results are doubtful; see the notes after them.", "values": {"magnetic_order": "ferromagnetic", "kind_of_order_is_decided_in_this_method": true, "net_moment_μB_per_formula_unit": 6.0, "magnetisation_T": 0.97, "site_moments_μB": {"Cm": 5.89, "Ti": 0.05, "O1": -0.16, "O2": -0.08}, "spin_polarisation_at_fermi_level_percent": 100, "whole_band_gap_of_the_insulating_spin_eV": 3.64, "with_spin_orbit": {"sizes_of_spin_moments_μB": {"Cm": 5.64, "O": 0.1}, "net_spin_moment_μB_per_formula_unit": 5.83}, "without_it_on_the_same_k_points": {"sizes_of_spin_moments_μB": {"Cm": 5.89, "O": 0.12}, "net_spin_moment_μB_per_formula_unit": 6.0}, "list_of_orders": [{"order": "parallel spins", "energy_meV_per_magnetic_atom": 0}, {"order": "spins opposed in none of the Cm–Cm pairs at 3.59 Å, all at 4.02 Å and none at 5.06 Å", "energy_meV_per_magnetic_atom": 34}, {"order": "spins opposed in none of the Cm–Cm pairs at 3.59 Å, none at 4.02 Å and all at 5.06 Å", "energy_meV_per_magnetic_atom": 41}, {"order": "spins opposed in none of the Cm–Cm pairs at 3.59 Å, all at 4.02 Å and all at 5.06 Å", "energy_meV_per_magnetic_atom": 41}, {"order": "spins opposed in all of the Cm–Cm pairs at 3.59 Å, none at 4.02 Å and none at 5.06 Å", "energy_meV_per_magnetic_atom": 138}]}, "structure": {"cell": {"a": 5.062, "b": 5.459, "c": 5.286, "beta": 98.18}, "sites": [["Cm", "2e", 0, 0.2225, 0.25], ["Ti", "2f", 0.5, 0.6684, 0.25], ["O", "4g", 0.248, 0.0952, 0.6131], ["O", "4g", 0.2734, 0.4339, 1.0038]], "relaxed_in": "r²SCAN", "starting_structure": "a guess, made by putting other elements into another crystal's structure, with its cell estimated from like compounds, by learned potentials and a fit to DFT's volumes"}, "ground_state": {"method": "r²SCAN", "program": "dft", "energy_above_hull_meV_per_atom": 104}, "notes_on_the_results": {"notes": ["By their coarse meshes of k-points, the list's energies can be several meV off.", "This is the lowest state found from 13 collinear starts. The list's distances and energies, per Cm, are from rougher runs with fewer k-points, on the structure relaxed from parallel spins. With the two compared states relaxed and with the full k-points, the best other state lies 28 meV per Cm higher. The list leaves out further states, from +104 up.", "It is a half-metal, with its gap in the minority spin. r²SCAN puts the filled 5f levels of curium too high and the empty ones too low, which can close a gap, and then makes its magnetic order and spin polarisation unreliable."]}}